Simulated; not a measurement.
{"formula": "Ga7AlP8", "space_group": "F-43m", "property": "infrared spectrum", "method": {"name": "r²SCAN, from the harmonic vibrations at Γ and the Born charges", "program": "dft", "known_error": "In our tests of r²SCAN on 200 measured infrared and Raman lines of 41 crystals, half of the frequencies were within 1.6% and nine in ten within 7%, soft ones worst, but no intensity was compared with a measurement."}, "notes": ["By symmetry, the optical modes are 3A1 + 3E, seen in Raman spectra alone; 8T2, seen in both Raman and infrared spectra; and 4T1, seen in neither.", "The lines are at their harmonic, transverse frequencies. Stability away from Γ wasn't calculated. Intensities are areas, averaged over directions and for a mole of the formula as it's written. A relative one has the largest as 100, and is null where symmetry forbids the line. Only the main shares of the kinetic energy are given. A line with no motion named may still stretch bonds.", "The remaining notes are on the crystal's structure and ground state.", "The gap in r²SCAN is typically 20 to 30% too narrow, by our tests."], "structure": {"cell": {"a": 10.912}, "sites": [["Ga", "4a", 0, 0, 0], ["Ga", "24g", 0.0001, 0.25, 0.25], ["Al", "4b", 0.5, 0.5, 0.5], ["P", "16e", 0.375, 0.375, 0.375], ["P", "16e", 0.875, 0.875, 0.875]], "relaxed_in": "r²SCAN", "starting_structure": "an ordered model of a disordered alloy, made by putting other elements into a structure from the Materials Project or the Crystallography Open Database and relaxing it with the learned potential PET-OMat"}, "values": {"infrared_active_lines": 8, "strongest_line_cm-1": 357, "its_intensity_km_per_mol": 3313, "total_intensity_km_per_mol": 5427, "highest_polar_longitudinal_frequency_cm-1": 448, "lines": [{"frequency_cm-1": 83, "symmetry": "T1", "relative_intensity": null, "raman_active": false, "kinetic_energy": "Ga 74%, P 26%"}, {"frequency_cm-1": 85, "symmetry": "E", "relative_intensity": null, "raman_active": true, "kinetic_energy": "Ga 74%, P 26%"}, {"frequency_cm-1": 90, "symmetry": "T2", "relative_intensity": 0, "raman_active": true, "kinetic_energy": "Ga 66%, P 28%"}, {"frequency_cm-1": 108, "symmetry": "T1", "relative_intensity": null, "raman_active": false, "kinetic_energy": "Ga 81%, P 19%"}, {"frequency_cm-1": 122, "symmetry": "T2", "relative_intensity": 0, "raman_active": true, "kinetic_energy": "Ga 56%, P 27%, Al 17%"}, {"frequency_cm-1": 233, "symmetry": "A1", "relative_intensity": null, "raman_active": true, "kinetic_energy": "Ga 99%"}, {"frequency_cm-1": 241, "symmetry": "T2", "relative_intensity": 0, "raman_active": true, "kinetic_energy": "Ga 96%"}, {"frequency_cm-1": 277, "symmetry": "T2", "relative_intensity": 2, "raman_active": true, "kinetic_energy": "Ga 65%, P 18%, Al 17%"}, {"frequency_cm-1": 353, "symmetry": "T1", "relative_intensity": null, "raman_active": false, "kinetic_energy": "P 77%, Ga 23%", "motion": "stretches Ga–P"}, {"frequency_cm-1": 354, "symmetry": "E", "relative_intensity": null, "raman_active": true, "kinetic_energy": "P 75%, Ga 25%", "motion": "stretches Ga–P"}, {"frequency_cm-1": 355, "symmetry": "T2", "relative_intensity": 20, "raman_active": true, "kinetic_energy": "P 79%, Ga 21%", "motion": "stretches Ga–P"}, {"frequency_cm-1": 356, "symmetry": "T1", "relative_intensity": null, "raman_active": false, "kinetic_energy": "P 78%, Ga 22%", "motion": "stretches Ga–P"}, {"frequency_cm-1": 357, "symmetry": "T2", "relative_intensity": 100, "raman_active": true, "kinetic_energy": "P 71%, Ga 29%", "motion": "stretches Ga–P"}, {"frequency_cm-1": 366, "symmetry": "E", "relative_intensity": null, "raman_active": true, "kinetic_energy": "P 99%", "motion": "stretches Ga–P"}, {"frequency_cm-1": 369, "symmetry": "A1", "relative_intensity": null, "raman_active": true, "kinetic_energy": "P 100%", "motion": "stretches Ga–P"}, {"frequency_cm-1": 369, "symmetry": "T2", "relative_intensity": 0, "raman_active": true, "kinetic_energy": "P 98%", "motion": "stretches Ga–P"}, {"frequency_cm-1": 377, "symmetry": "A1", "relative_intensity": null, "raman_active": true, "kinetic_energy": "P 99%"}, {"frequency_cm-1": 436, "symmetry": "T2", "relative_intensity": 41, "raman_active": true, "kinetic_energy": "Al 55%, P 44%", "motion": "stretches Al–P"}]}, "ground_state": {"method": "r²SCAN", "program": "dft", "energy_above_hull_meV_per_atom": 2, "magnetic_order": "none"}, "notes_on_the_results": {"notes": ["The Born charges, as means over directions and each element's atoms, are 2.16 for Ga, 2.18 for Al and −2.16 for P. A flat surface's strongest phonon polariton, at which the permittivity is −1, lies at 381 cm⁻¹."]}, "run_times": {"this_property": ["r²SCAN DFPT Γ-point phonons, permittivity and Born charges with their ground state (16 atoms, 4×4×4 k-mesh, 4×4×4 k-mesh for the density and further k-points of its own for the field's response): 49 s on 16 vCPUs (AMD EPYC)."]}}